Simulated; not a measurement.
{"formula": "LaMgCu2Ga2", "space_group": "P-3m1", "property": "relaxed structure and formation energy", "method": {"name": "r²SCAN", "program": "dft", "known_error": "On alloys and other crystals with few anions or none in our tests, it missed measured formation enthalpies by 0.05 eV per atom and volumes by 1.5% on average. Its competing phases and elements may have used any of our builds. Put on one zero, their energies agreed within 0.13 meV per atom in nine of ten, but about one magnetic run in fifty ended in another state."}, "notes": ["A learned potential took the relaxation's first steps, and DFT finished it. No distortion of lower symmetry was looked for, except any that an order of spins or orbitals brings, so the crystal may be unstable against one.", "The hull is built from a list of measured and predicted phases of these elements, in the same method. Most of those were relaxed by a learned potential and then loosely by DFT, which in a few left the potential's cell as it was.", "In our tests the cohesive energies of 22 transition metals missed by 0.4 eV per atom on average, and a compound carries its elements' errors in proportion.", "The states at the Fermi level are averaged over about 0.1 eV.", "The formation energy is relative to double hcp La, hcp Mg, fcc Cu and α-Ga.", "Our list of phases has no other structure of this formula, so none was compared."], "values": {"formation_energy_eV_per_atom": -0.42, "energy_above_hull_meV_per_atom": 53, "cohesive_energy_eV_per_atom": 3.6, "band_gap_eV": 0.0, "states_at_fermi_level_per_eV_per_atom": 0.55, "unenhanced_sommerfeld_coefficient_mJ_per_K2_per_mol_of_atoms": 1.3, "density_g_per_cm3": 6.31, "volume_Å3_per_atom": 18.84, "magnetic_order": "none", "dimensions_of_bonding": 3, "is_polar": false, "nearest_neighbours_Å": {"Cu–Ga": 2.47, "Mg–Cu": 2.76, "La–Ga": 3.24}, "neighbours": {"La": "6 Ga at 3.24 Å, 6 Cu at 3.40 Å and 2 Mg at 3.59 Å", "Mg": "6 Cu at 2.76 Å, 6 Ga at 2.87 Å and 2 La at 3.59 Å", "Cu": "4 Ga (3 at 2.47 and 1 at 2.73 Å), 3 Mg at 2.76 Å and 3 La at 3.40 Å", "Ga": "4 Cu (3 at 2.47 and 1 at 2.73 Å), 3 Mg at 2.87 Å and 3 La at 3.24 Å"}, "shortest_distances_of_other_pairs_Å": {"Cu–Cu": 3.5, "Ga–Ga": 3.86}, "lowest_mixture_of_other_formulas": [{"formula": "MgCu2", "space_group": "Fd-3m", "share_of_atoms": 0.5, "formation_energy_eV_per_atom": -0.126, "structure_is_from": "the Materials Project"}, {"formula": "LaGa2", "space_group": "P6/mmm", "share_of_atoms": 0.5, "formation_energy_eV_per_atom": -0.819, "structure_is_from": "the Materials Project"}], "energy_above_that_mixture_meV_per_atom": 53}, "structure": {"cell": {"a": 4.264, "c": 7.179}, "sites": [["La", "1a", 0, 0, 0], ["Mg", "1b", 0, 0, 0.5], ["Cu", "2d", "1/3", "2/3", 0.3266], ["Ga", "2d", "1/3", "2/3", 0.7068]], "relaxed_in": "r²SCAN", "before_relaxation": {"source": "a calculated one from the Alexandria database", "space_group": "P-3m1", "cell": {"a": 4.297, "c": 7.215}, "sites": [["La", "1a", 0, 0, 0], ["Mg", "1b", 0, 0, 0.5], ["Cu", "2d", "1/3", "2/3", 0.3202], ["Ga", "2d", "1/3", "2/3", 0.7098]]}}, "notes_on_the_results": {"notes": ["No lower state came from starting with parallel or opposed spins."]}, "run_times": {"relaxation_and_ground_state": ["The learned potential PET-MAD, first guess at the structure, which DFT may not use (6 atoms): 12 s on 4 vCPUs (AMD EPYC).", "r²SCAN single point, 9 runs: from 5 s (6 atoms, 384 k-points, light settings) to 15 s (12 atoms, 192 k-points, spin-polarised, light settings) on 4 vCPUs (AMD EPYC), summing to 87 s.", "r²SCAN single point, 2 runs (12 atoms, spin-polarised, light settings): 10 s (160 k-points) and 19 s (256 k-points) on 16 vCPUs (AMD EPYC).", "r²SCAN relaxation (6 atoms, 450 k-points, 6 steps): 19 s on 4 vCPUs (AMD EPYC).", "r²SCAN relaxation (6 atoms, 972 k-points, 5 steps): 11 s on 16 vCPUs (AMD EPYC).", "r²SCAN single point with band energies (6 atoms, 450 k-points, bands at 238 k-points): 13 s on 4 vCPUs (AMD EPYC).", "Together these used 19 vCPU-minutes."]}}